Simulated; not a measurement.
{"formula": "TlSr2CaCu2O7", "space_group": "P4/mmm", "property": "Bader charges", "method": {"name": "r²SCAN, with Bader's analysis of the density", "program": "our DFT code", "known_error": "In our tests on over 100 crystals, our DFT code's and VASP's mean charges of an element differed by 0.01 e in the median, and by about 0.3 e at most, in perchlorates, where our DFT code's match a calculation with all the electrons."}, "notes": ["Sites are numbered by element in the order of the structure's list, and are given only where an element's atoms differ by 0.05 e or more.", "A Bader charge is not an oxidation state: in a salt it's usually smaller, and in an alloy it also counts how the atoms share the space.", "Our own script averages the atoms' charges, and gives any maximum of the density on a bond between two like atoms of a non-metal or metalloid to those atoms.", "Electrons between the atoms, as in an electride, count as an atom's unless the density has a maximum there.", "The values leave out spin–orbit coupling.", "The remaining notes are on the crystal's structure and ground state.", "r²SCAN binds monovalent Cu in oxides too weakly against divalent Cu and the metal, by about 0.1 eV for each Cu atom in our test against measurement. So it makes Cu₂O unstable against CuO and Cu, though the real one is stable."], "caution": "The crystal's structure or ground state is in some doubt; see the notes after the results.", "structure": {"cell": {"a": 3.734, "c": 12.139}, "sites": [["Tl", "1a", 0, 0, 0], ["Sr", "2h", 0.5, 0.5, 0.2091], ["Ca", "1d", 0.5, 0.5, 0.5], ["Cu", "2g", 0, 0, 0.3603], ["O", "1c", 0.5, 0.5, 0], ["O", "2g", 0, 0, 0.1715], ["O", "4i", 0, 0.5, 0.3716]], "relaxed_in": "r²SCAN", "starting_structure": "a calculated one from the Materials Project"}, "values": {"mean_charges_e": {"Tl": 1.38, "Sr": 1.61, "Ca": 1.58, "Cu": 1.19, "O": -1.22}, "charges_of_unlike_sites_e": {"O1": -1.27, "O2": -1.24, "O3": -1.2}, "mean_basin_volumes_Å3": {"Tl": 18.3, "Sr": 15.8, "Ca": 10.8, "Cu": 9.2, "O": 12.9}}, "ground_state": {"method": "r²SCAN", "program": "our DFT code", "energy_above_hull_meV_per_atom": 8, "magnetic_order": "none"}, "notes_on_the_results": {"notes": ["The remaining notes are on the crystal's structure and ground state.", "By the formula's charges, there are holes on its Cu or its anions, which r²SCAN may spread too far. So the real crystal may have moments or a gap, as most other salts with such holes do in our calculations."]}, "run_times": {"this_property": ["Our DFT code, r²SCAN single point with Bader charges (13 atoms, 512 k-points): 25 s on 4 vCPUs (AMD EPYC)."]}}